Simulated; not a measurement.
{"formula": "Ba2SrGeO", "space_group": "P4/mmm", "property": "electric field gradients and quadrupole couplings", "method": {"name": "r²SCAN+rVV10", "program": "dft", "known_error": "In our tests on 74 crystals, 83 quadrupole couplings of various elements lay typically 10% from the measured ones, and within 25% four times in five, though small ones can be far off."}, "notes": ["The gradients are for atoms at rest. Vzz is the tensor's principal value of largest size. A coupling is the size of eQVzz/h, for the isotope's tabulated quadrupole moment Q (Stone, IAEA, INDC(NDS)-0833, 2021)."], "caution": "Some of these results are doubtful; see the notes after them.", "values": {"sites": {"Ba": {"Vzz_1e21_V_per_m2": -12.2, "asymmetry": 0.02, "isotope": "137Ba", "quadrupole_coupling_size_MHz": 69.6, "highest_NQR_line_MHz": 34.8}, "Sr": {"Vzz_1e21_V_per_m2": -10.4, "asymmetry": 0.0, "isotope": "87Sr", "quadrupole_coupling_size_MHz": 76.6, "highest_NQR_line_MHz": 12.8}, "Ge": {"Vzz_1e21_V_per_m2": -4.44, "asymmetry": 0.0, "isotope": "73Ge", "quadrupole_coupling_size_MHz": 21.0, "highest_NQR_line_MHz": 3.51}, "O": {"Vzz_1e21_V_per_m2": 1.92, "asymmetry": 0.0, "Vzz_axis": "along c (towards a neighbouring Sr)", "isotope": "17O", "quadrupole_coupling_size_MHz": 1.19, "highest_NQR_line_MHz": 0.356}}}, "structure": {"cell": {"a": 5.318, "c": 5.107}, "sites": [["Ba", "2e", 0, 0.5, 0.5], ["Sr", "1a", 0, 0, 0], ["Ge", "1c", 0.5, 0.5, 0], ["O", "1b", 0, 0, 0.5]], "relaxed_in": "r²SCAN+rVV10", "starting_structure": "a calculated one from the Alexandria database"}, "ground_state": {"method": "r²SCAN+rVV10", "program": "dft", "energy_above_hull_meV_per_atom": 78, "magnetic_order": "none"}, "notes_on_the_results": {"notes": ["By Löwdin's projections, O's p orbital along the axis of Vzz holds 1.65 electrons, and the two across it 1.67 each on average. These counts move charge from anions to cations, so they compare only between sites with like neighbours, and to about 0.03 electron. In our tests an imbalance of under 0.2 electron followed the gradient poorly.", "At Ba, Sr and Ge, a coarser mesh of k-points may change the gradient by up to a quarter, or by 0.04 × 10²¹ V/m² where it is small.", "The remaining notes are on the crystal's structure and ground state.", "The ground state's bands, in r²SCAN+rVV10, touch or overlap only slightly, and that functional can close a real gap."]}, "run_times": {"this_property": ["r²SCAN+rVV10 single point with electric field gradients (5 atoms, 2,662 k-points): 15 s on 16 vCPUs (Intel Xeon).", "r²SCAN+rVV10 single point with electric field gradients (5 atoms, 1,296 k-points): 12 s on 4 vCPUs (AMD EPYC).", "r²SCAN+rVV10 single point (5 atoms, 588 k-points): 28 s on 4 vCPUs (Intel Xeon).", "Together these used 6.7 vCPU-minutes."]}}